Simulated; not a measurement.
{"formula": "Y3Mg3Rh2Ga", "space_group": "P-62m", "property": "Bader charges", "method": {"name": "r²SCAN, with Bader's analysis of the density", "program": "our DFT code", "known_error": "In our tests on over 100 crystals, our DFT code's and VASP's mean charges of an element differed by 0.01 e in the median, and by about 0.3 e at most, in perchlorates, where our DFT code's match a calculation with all the electrons."}, "notes": ["A Bader charge is not an oxidation state: in a salt it's usually smaller, and in an alloy it also counts how the atoms share the space.", "Our own script averages the atoms' charges, and gives any maximum of the density on a bond between two like atoms of a non-metal or metalloid to those atoms.", "Electrons between the atoms, as in an electride, count as an atom's unless the density has a maximum there."], "structure": {"cell": {"a": 7.294, "c": 4.139}, "sites": [["Y", "3f", 0.4197, 0, 0], ["Mg", "3g", 0.7516, 0, 0.5], ["Rh", "2d", "1/3", "2/3", 0.5], ["Ga", "1a", 0, 0, 0]], "relaxed_in": "r²SCAN", "starting_structure": "a calculated one from the Open Quantum Materials Database"}, "values": {"mean_charges_e": {"Y": 1.55, "Mg": 1.39, "Rh": -2.9, "Ga": -3.01}, "mean_basin_volumes_Å3": {"Y": 17.1, "Mg": 7.5, "Rh": 38.0, "Ga": 40.8}}, "ground_state": {"method": "r²SCAN", "program": "our DFT code", "energy_above_hull_meV_per_atom": 66, "magnetic_order": "none"}, "run_times": {"this_property": ["Our DFT code, r²SCAN single point with Bader charges (9 atoms, 588 k-points): 35 s on 4 vCPUs (AMD EPYC)."]}}